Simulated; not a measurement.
{"formula": "FePt2Al4", "space_group": "R-3m", "property": "relaxed structure and formation energy", "method": {"name": "r²SCAN", "program": "dft", "known_error": "On magnetic metals in our tests, it missed measured formation enthalpies by 0.08 eV per atom and volumes by 2% on average. Its competing phases and elements may have used one too. Put on one zero, their energies agreed within 0.13 meV per atom in nine of ten, but about one magnetic run in fifty ended in another state."}, "notes": ["A learned potential took the relaxation's first steps, and DFT finished it. No distortion of lower symmetry was looked for, except any that an order of spins or orbitals brings, so the crystal may be unstable against one.", "The values with spin–orbit coupling rest on a further run, with no atom moved and the spins started along c. All the others leave it out.", "The hull is built from a list of measured and predicted phases of these elements, in the same method. Most of those were relaxed by a learned potential and then loosely by DFT, which in a few left the potential's cell as it was.", "In our tests the cohesive energies of 22 transition metals missed by 0.4 eV per atom on average, and a compound carries its elements' errors in proportion.", "The states at the Fermi level are averaged over about 0.1 eV.", "A label such as Al1 counts that element's sites, in the structure's order.", "The formation energy is relative to ferromagnetic bcc Fe, fcc Pt and fcc Al.", "Our list of phases has no other structure of this formula, so none was compared.", "r²SCAN puts the magnetic metals Cr, Fe and Co too low in energy beside many of their compounds, so one that has been made can seem unstable, most of all where that element is among its competing phases. In our tests, the formation energies of CoSb, Co₂P, Zr₂Co, HfCo₂, FeGe, FeSi and Cr₃Si lay about 0.1 to 0.2 eV per atom above measured ones, but those of Pt's alloys with Cr or Fe (CrPt₃, FePt, FePt₃ and Fe₃Pt) lay about as far below.", "A non-collinear magnetic order, of which none was calculated, may be lower.", "r²SCAN can give a metal moments that are too large, or that the real one lacks, and can choose the wrong order."], "caution": "Some of these results are doubtful; see the notes after them.", "structure": {"cell": {"a": 4.213, "c": 20.427}, "sites": [["Fe", "3a", 0, 0, 0], ["Pt", "6c", 0, 0, 0.252], ["Al", "6c", 0, 0, 0.1284], ["Al", "6c", 0, 0, 0.3795]], "relaxed_in": "r²SCAN", "before_relaxation": {"source": "a guess, made by putting other elements into another crystal's structure, and relaxing or resizing it with learned potentials", "space_group": "R-3m", "cell": {"a": 4.2, "c": 20.435}, "sites": [["Fe", "3a", 0, 0, 0], ["Pt", "6c", 0, 0, 0.2512], ["Al", "6c", 0, 0, 0.1274], ["Al", "6c", 0, 0, 0.3775]]}}, "values": {"formation_energy_eV_per_atom": -0.846, "energy_above_hull_meV_per_atom": 3, "cohesive_energy_eV_per_atom": 5.19, "band_gap_eV": 0.0, "states_at_fermi_level_per_eV_per_atom": 0.22, "unenhanced_sommerfeld_coefficient_mJ_per_K2_per_mol_of_atoms": 0.52, "density_g_per_cm3": 8.79, "volume_Å3_per_atom": 14.95, "magnetic_order": "antiferromagnetic", "kind_of_order_is_decided_in_this_method": true, "net_moment_μB_per_formula_unit": 0.0, "formation_energy_with_spin_orbit_eV_per_atom": -0.84, "band_gap_with_spin_orbit_eV": 0.0, "states_at_fermi_level_with_spin_orbit_per_eV_per_atom": 0.23, "dimensions_of_bonding": 3, "is_polar": false, "nearest_neighbours_Å": {"Pt–Al": 2.53, "Fe–Al": 2.61}, "neighbours": {"Fe": "8 Al (6 at 2.61 and 2 at 2.62 Å) and 6 Pt at 2.95 Å", "Pt": "8 Al (1 at 2.53, 3 at 2.54 and 4 at 2.61 Å) and 3 Fe at 2.95 Å", "Al1": "4 Pt (1 at 2.53 and 3 at 2.61 Å), 1 Fe at 2.62 Å and 6 Al (3 at 2.89 and 3 at 2.96 Å)", "Al2": "4 Pt (3 at 2.54 and 1 at 2.61 Å), 3 Fe at 2.61 Å and 3 Al at 2.96 Å"}, "lowest_mixture_of_other_formulas": [{"formula": "PtAl2", "space_group": "Fm-3m", "share_of_atoms": 0.429, "formation_energy_eV_per_atom": -0.966, "structure_is_from": "the Materials Project"}, {"formula": "Pt2Al3", "space_group": "P-3m1", "share_of_atoms": 0.357, "formation_energy_eV_per_atom": -1.083, "structure_is_from": "the Materials Project"}, {"formula": "Fe2Al", "space_group": "P-3m1", "share_of_atoms": 0.214, "formation_energy_eV_per_atom": -0.227, "structure_is_from": "Alexandria"}], "energy_above_that_mixture_meV_per_atom": 3}, "notes_on_the_results": {"notes": ["The relaxed crystal is itself among the listed phases, one built by analogy with a form of CoPt₂Al₄.", "In its magnetic order, a distortion strains the crystal by up to 2.2% and shifts atoms by up to 0.07 Å, which is averaged out in the structure that is given."]}, "run_times": {"relaxation_and_ground_state": ["The learned potential PET-OMat, first guess at the structure, which DFT may not use (7 atoms): 10 s on 4 vCPUs (AMD EPYC).", "r²SCAN single point, 12 runs: from 7 s (7 atoms, 108 k-points, spin-polarised) to 24 s (7 atoms, 864 k-points, spin-polarised) on 4 vCPUs, summing to 3.0 min.", "r²SCAN single point, 12 runs (spin-polarised): from 7 s (14 atoms, 256 k-points, light settings) to 74 s (28 atoms, 256 k-points, light settings) on 16 vCPUs (AMD EPYC), summing to 5.9 min.", "r²SCAN relaxation, 8 runs (spin-polarised): from 9 s (7 atoms, 392 k-points, 5 steps) to 56 s (14 atoms, 800 k-points, 5 steps) on 16 vCPUs (AMD EPYC), summing to 3.6 min.", "r²SCAN single point with band energies (14 atoms, 800 k-points, bands at 299 k-points, spin-polarised): 72 s on 16 vCPUs (AMD EPYC).", "r²SCAN single point with density of states (14 atoms, 96 k-points, 768-point k-mesh for the density of states, spin-polarised): 24 s on 16 vCPUs (AMD EPYC).", "r²SCAN+SOC single point with density of states (14 atoms, 96 k-points, 768-point k-mesh for the density of states): 5.0 min on 16 vCPUs (AMD EPYC).", "Together these used 4.5 vCPU-hours."]}}